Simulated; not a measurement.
{"formula": "AgCuIn10S16", "space_group": "P-4m2", "property": "refractive index and optical absorption", "method": {"name": "r²SCAN by independent particles, moved to HSE06's gap, without excitons, local fields, phonons or spin–orbit coupling", "program": "dft", "known_error": "In our tests on 54 crystals with direct gaps over 1.2 eV, it missed the refractive index measured below the gap by 3% on average, while Abbe numbers were about a quarter too high, and absorption near the edge was often only half the measured."}, "notes": ["The onsets share the error of HSE06's gap. In our tests on 80 compounds of Cu or Ag, HSE06 missed the measured gap by 0.35 eV on average, and was usually too narrow.", "The remaining notes are on the crystal's structure and ground state.", "r²SCAN puts Cu's and Ag's filled d levels too high, so such a compound's gap is typically 0.6 to 1.1 eV too narrow, and can close."], "caution": "Some of these results are doubtful; see the notes after them.", "structure": {"cell": {"a": 7.633, "c": 10.828}, "sites": [["Ag", "1a", 0, 0, 0], ["Cu", "1c", 0.5, 0.5, 0.5], ["In", "2g", 0, 0.5, 0.2504], ["In", "4j", 0.2663, 0, 0.3746], ["In", "4k", 0.2423, 0.5, 0.863], ["S", "4j", 0.2311, 0, 0.6173], ["S", "4j", 0.2658, 0, 0.1373], ["S", "4k", 0.2483, 0.5, 0.623], ["S", "4k", 0.2661, 0.5, 0.1144]], "relaxed_in": "r²SCAN", "starting_structure": "a calculated one from the Materials Project"}, "values": {"refractive_index_at_long_wavelengths": 2.59, "electronic_permittivity": 6.71, "refractive_index_at_589_nm": 2.79, "birefringence_at_long_wavelengths": 0.0, "birefringence_at_589_nm": 0.001, "abbe_number": null, "onset_of_direct_absorption_at_1_per_μm_eV": 2.16, "onset_above_band_gap_eV": 1.25, "onset_of_direct_absorption_at_10_per_μm_eV": 3.01, "direct_absorption_at_589_nm_per_μm": 0.86, "efficiency_of_an_ideal_solar_cell_0.5_μm_thick_by_direct_absorption_percent": 16.4}, "ground_state": {"method": "r²SCAN", "program": "dft", "energy_above_hull_meV_per_atom": 0, "magnetic_order": "none"}, "notes_on_the_results": {"notes": ["Every transition is moved up by 0.68 eV, which makes the least direct gap 1.05 eV, as in HSE06. The band gap in HSE06 is 0.91 eV, and without phonons nothing is absorbed between the two. The calculated cell is nearly 2 copies of a smaller one, whose bands it folds together, so the least direct gap here may be an indirect gap of that smaller cell.", "The transition across r²SCAN's least direct gap, at Γ in this cell's folded zone, is weak: its Kane energy 2|p|²/m is 0.36 eV, as a mean over polarisations (0.54 across c and 0.00 along c). That is summed over the 2 transitions within about 0.03 eV of the lowest. The first transition at that point whose mean Kane energy is 1 eV or more lies 1.55 eV higher.", "Direct absorption that is under 1 per μm, but can still matter in a thick piece, begins at the least direct gap of 1.05 eV.", "Up to 8 eV, the mean ε₂, smoothed by 0.1 eV, has peaks of 9.4 at 5.5 eV and 9.6 at 6.6 eV.", "Light of 589 nm lies above the direct gap, so the index there is the real part of a complex one, which we haven't tested and which can change fast with the wavelength. The mean index rises by 0.1804 from 656 to 486 nm, for an Abbe number of 9.9, which doesn't count, since the crystal absorbs at or near those wavelengths.", "Sunlight (AM1.5G) offers 52.1 mA/cm² above the band gap of 0.91 eV, of which a film 500 nm thick on a mirror, with no reflection at its front, absorbs 29.2 by direct transitions. With only the radiative loss of a perfect absorber with that gap, a film's efficiency would be 16.4%. That is as uncertain as the absorption near the edge.", "The shift exceeds the gap that it corrects, so the strength of the absorption near the edge is uncertain."]}, "run_times": {"this_property": ["HSE06 single point, 2 runs (28 atoms, 32 k-points): 32 to 34 s each on 32 vCPUs (AMD EPYC).", "r²SCAN single point with independent-particle optics (28 atoms, 64 k-points, 250 bands, k·p interpolation between the k-points): 2.9 min on 4 vCPUs (AMD EPYC).", "r²SCAN single point with independent-particle optics (28 atoms, 64 k-points, 1 k-point for the optics, 35 empty bands): 76 s on 4 vCPUs (AMD EPYC).", "Together these used 52 vCPU-minutes."]}}